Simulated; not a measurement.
{"formula": "RbNpSn2Br8", "space_group": "P2/m", "property": "band gap", "method": {"name": "HSE06, without phonons or spin–orbit coupling", "program": "dft", "known_error": "We have no test on such magnets, and in our tests on four magnetic dioxides of actinides HSE06 missed the measured gap by 0.3 eV on average."}, "notes": ["The least direct gap is taken within one spin.", "Spin–orbit coupling, which is left out, splits a partly filled f shell, and may change this gap markedly.", "Coordinates of k are in the reciprocal axes of the conventional cell.", "The remaining notes are on the crystal's structure and ground state.", "A partly filled 5f shell has several states in r²SCAN, and a calculation can end in one that is up to 0.1 eV per atom above the lowest, with another gap and another ranking of the magnetic orders.", "The ground state's moments on neptunium are the spins alone, without the orbital moments that spin–orbit coupling brings. The real moments on neptunium, and their order, may be quite different, or they may vanish.", "r²SCAN puts the filled 5f levels of neptunium too high and the empty ones too low, so the real gap may be much wider than r²SCAN's, as it was by 1.5 to 2 eV in our tests of three dioxides.", "r²SCAN+rVV10 can choose the wrong magnetic order, or give one to a crystal that really has none."], "caution": "The crystal's structure or ground state is in some doubt; see the notes after the results.", "values": {"band_gap_eV": 2.7, "gap_type": "indirect", "valence_top_at": "zone-boundary point k = (0.5, 0.5, 0)", "conduction_bottom_at": "zone-boundary point k = (0.5, 0, 0)", "least_direct_gap_eV": 2.84, "least_direct_gap_at": "zone-boundary point k = (0.5, 0, 0)", "band_gap_with_spin_orbit_eV": null}, "structure": {"cell": {"a": 6.897, "b": 9.077, "c": 7.045, "beta": 91.06}, "sites": [["Rb", "1a", 0, 0, 0], ["Np", "1b", 0, 0.5, 0], ["Sn", "2l", 0.5, 0.2467, 0.5], ["Br", "2m", 0.2623, 0, 0.6105], ["Br", "2n", 0.2345, 0.5, 0.6599], ["Br", "4o", 0.265, 0.2794, 0.1456]], "relaxed_in": "r²SCAN+rVV10", "starting_structure": "a calculated one from the Alexandria database"}, "ground_state": {"method": "r²SCAN+rVV10", "program": "dft", "energy_above_hull_meV_per_atom": 97, "band_gap_eV": 1.72, "band_gap_with_spin_orbit_eV": 1.41, "magnetic_order": "ferromagnetic", "kind_of_order_is_decided_in_this_method": false}, "notes_on_the_results": {"notes": ["Both edges belong to the majority spin.", "HSE06 with spin–orbit coupling isn't set up here for magnets. The change that the coupling makes in r²SCAN+rVV10 would leave a gap of 2.38 eV, but what it does to this partly filled shell there needn't hold in HSE06.", "The remaining notes are on the crystal's structure and ground state.", "The magnetic order is undecided, since the lowest states are too close to rank with confidence.", "The gap depends on the order: in r²SCAN+rVV10 and on the same k-points, another state, with opposed spins and no net moment, has a gap that is 0.08 eV wider."]}, "run_times": {"this_property": ["HSE06 single point with band energies (12 atoms, 3×3×3 k-mesh, bands at 8 k-points, spin-polarised): 11 min on 16 vCPUs (Intel Xeon).", "HSE06 single point with band energies (12 atoms, 3×3×3 k-mesh, bands at 8 k-points, spin-polarised): 3.4 min on 32 vCPUs (Intel Xeon).", "PBEsol+U single point, 2 runs (12 atoms, 8 k-points, spin-polarised): 29 to 93 s each on 4 vCPUs (Intel Xeon).", "PBEsol+U search for the lowest filling of the orbitals (12 atoms, 8 k-points, spin-polarised, light settings): 3.4 min on 4 vCPUs (Intel Xeon).", "Together these used 5.1 vCPU-hours."]}}